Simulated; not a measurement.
{"formula": "Ba3Pt2Sb4", "space_group": "C2/m", "property": "Bader charges", "method": {"name": "r²SCAN+rVV10, with Bader's analysis of the density", "program": "our DFT code", "known_error": "In our tests on over 100 crystals, our DFT code's and VASP's mean charges of an element differed by 0.01 e in the median, and by about 0.3 e at most, in perchlorates, where our DFT code's match a calculation with all the electrons."}, "notes": ["Sites are numbered by element in the order of the structure's list, and are given only where an element's atoms differ by 0.05 e or more.", "A Bader charge is not an oxidation state: in a salt it's usually smaller, and in an alloy it also counts how the atoms share the space.", "Our own script averages the atoms' charges, and gives any maximum of the density on a bond between two like atoms of a non-metal or metalloid to those atoms.", "Electrons between the atoms, as in an electride, count as an atom's unless the density has a maximum there.", "The values leave out spin–orbit coupling."], "structure": {"cell": {"a": 12.614, "b": 4.781, "c": 9.571, "beta": 110.67}, "sites": [["Ba", "2a", 0, 0, 0], ["Ba", "4i", 0.3888, 0, 0.3228], ["Pt", "4i", 0.3179, 0, 0.6673], ["Sb", "4i", 0.1303, 0, 0.4066], ["Sb", "4i", 0.282, 0, 0.9241]], "relaxed_in": "r²SCAN+rVV10", "starting_structure": "a calculated one from the Alexandria database"}, "values": {"mean_charges_e": {"Ba": 1.26, "Pt": -1.09, "Sb": -0.4}, "charges_of_unlike_sites_e": {"Sb1": -0.2, "Sb2": -0.59}, "mean_basin_volumes_Å3": {"Ba": 27.7, "Pt": 27.8, "Sb": 32.8}}, "ground_state": {"method": "r²SCAN+rVV10", "program": "our DFT code", "energy_above_hull_meV_per_atom": 61, "magnetic_order": "none"}, "notes_on_the_results": {"notes": ["The remaining notes are on the crystal's structure and ground state.", "Another structure of this formula, one from Alexandria in space group C2/m too but with its atoms arranged differently, lies 42 meV per atom below the crystal."]}, "run_times": {"this_property": ["Our DFT code, r²SCAN+rVV10 single point with Bader charges (9 atoms, 392 k-points): 31 s on 16 vCPUs (Intel Xeon)."]}}